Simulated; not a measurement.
{"formula": "Cu5Te2Se2", "space_group": "C2/m", "property": "Bader charges", "method": {"name": "r²SCAN, with Bader's analysis of the density", "program": "our DFT code", "known_error": "In our tests on over 100 crystals, our DFT code's and VASP's mean charges of an element differed by 0.01 e in the median, and by about 0.3 e at most, in perchlorates, where our DFT code's match a calculation with all the electrons."}, "notes": ["Sites are numbered by element in the order of the structure's list, and are given only where an element's atoms differ by 0.05 e or more.", "A Bader charge is not an oxidation state: in a salt it's usually smaller, and in an alloy it also counts how the atoms share the space.", "Our own script averages the atoms' charges, and gives any maximum of the density on a bond between two like atoms of a non-metal or metalloid to those atoms.", "Electrons between the atoms, as in an electride, count as an atom's unless the density has a maximum there.", "The values leave out spin–orbit coupling."], "values": {"mean_charges_e": {"Cu": 0.34, "Te": -0.25, "Se": -0.61}, "charges_of_unlike_sites_e": {"Cu1": 0.44, "Cu2": 0.26, "Cu3": 0.38}, "mean_basin_volumes_Å3": {"Cu": 13.8, "Te": 31.6, "Se": 25.2}}, "structure": {"cell": {"a": 14.223, "b": 3.971, "c": 6.753, "beta": 106.48}, "sites": [["Cu", "2a", 0, 0, 0], ["Cu", "4i", 0.2009, 0, 0.5533], ["Cu", "4i", 0.3067, 0, 0.9654], ["Te", "4i", 0.3897, 0, 0.6709], ["Se", "4i", 0.1273, 0, 0.8385]], "relaxed_in": "r²SCAN", "starting_structure": "a calculated one from the Alexandria database"}, "ground_state": {"method": "r²SCAN", "program": "our DFT code", "energy_above_hull_meV_per_atom": 68, "magnetic_order": "none"}, "run_times": {"this_property": ["Our DFT code, r²SCAN single point with Bader charges (9 atoms, 540 k-points): 19 s on 16 vCPUs (AMD EPYC)."]}}